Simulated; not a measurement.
{"formula": "MgIn5Se8", "space_group": "F-43m", "property": "optical response and colour of a metal", "method": {"name": "r²SCAN+rVV10", "program": "dft", "known_error": "In our tests on 21 metals, its reflectance near 633 nm missed the measured one by 4 percentage points in the median, but by 19 to 28 in copper, TiN and AuAl₂, and in an earlier test by 38 in VN."}, "notes": ["The spectrum is that of independent particles, without local fields or spin–orbit coupling. The free electrons' damping isn't calculated, but taken as 0.1 eV. The transitions between bands are smeared by 0.1 eV, and their lifetimes, which would smooth peaks and dips, are left out.", "A reflectance is a flat surface's at normal incidence, and the colour is that of its mirror reflection in daylight. They and ε are means over polarisations. The film is free-standing and has that mean ε, and the sunlight is AM1.5G. The sphere is far smaller than the wavelength, and a value for a range is a mean over photon energy.", "The lowest plasmon is taken as the first energy at which ε₁ rises through zero with an ε₂ under 2, or under 5 if that zero is sharp. The strongest peak of energy loss can lie far higher."], "values": {"unscreened_plasma_energy_of_free_electrons_eV": 2.75, "lowest_plasmon_eV": 1.06, "interband_onset_eV": null, "width_of_clear_window_above_plasmon_eV": 1.32, "reflectance_percent": {"450 nm": 28, "550 nm": 23, "633 nm": 20, "650 nm": 19}, "permittivity_at_633_nm": {"ε1": 6.9, "ε2": 0.17}, "interband_ε2": {"0.5 eV": 7.0, "0.75 eV": 0.19, "1 eV": 0.19, "1.25 eV": 0.16, "1.5 eV": 0.17, "2 eV": 0.15, "3 eV": 3.1, "5 eV": 10}, "colour_CIELAB": {"L*": 55, "a*": -2, "b*": -7, "C*": 7}, "sunlight_absorbed_by_an_opaque_piece_percent": 72, "daylight_through_a_10_nm_film_percent": 80, "absorption_of_a_small_sphere_in_water_um2_per_um3": {"400 to 700 nm": 2.5, "700 to 1350 nm": 4.9}, "mean_interband_ε2_from_800_to_2500_nm": 0.91}, "structure": {"cell": {"a": 11.39}, "sites": [["Mg", "4a", 0, 0, 0], ["In", "4c", 0.25, 0.25, 0.25], ["In", "16e", 0.6275, 0.6275, 0.6275], ["Se", "16e", 0.3836, 0.3836, 0.3836], ["Se", "16e", 0.8688, 0.8688, 0.8688]], "relaxed_in": "r²SCAN+rVV10", "starting_structure": "a calculated one from the Alexandria database"}, "ground_state": {"method": "r²SCAN+rVV10", "program": "dft", "energy_above_hull_meV_per_atom": 32, "magnetic_order": "none"}, "notes_on_the_results": {"notes": ["With the transitions between bands, the lowest plasmon lies at 1.06 eV, where the mean ε₁ rises through zero and ε₂, with the free electrons' part, is 0.76.", "Up to 8 eV, the mean ε₂ of the transitions between bands has local peaks of 12 at 4.0 eV and 13 at 5.2 eV. It is already over 1 at 0.3 eV, the lowest energy that is looked at, so no onset is given. But it falls under 1 higher up. Counting only energies below 5 eV, it stays there longest from 0.68 eV, and that stretch ends at 2.37 eV. It stays under 1 from the plasmon up to 2.37 eV, which is a clear window of 1.32 eV.", "Between 0.5 and 5 eV, a small sphere of it in water absorbs with its most prominent peak at 0.88 eV, where its cross-section for each volume is 66 μm² per μm³ and ε is −3.5 + 1.4i. The sphere's plasmon needs ε₁ near −3.5 and a small ε₂.", "The remaining notes are on the crystal's structure and ground state.", "The ground state's Fermi level lies about 1.7 eV above a gap of about 0.3 eV, with 1 electron between them for every 14 atoms."]}, "run_times": {"this_property": ["r²SCAN+rVV10 single point with independent-particle optics (14 atoms, 6×6×6 k-mesh, 207 bands, k·p interpolation between the k-points): 1.8 min on 4 vCPUs (Intel Xeon)."]}}